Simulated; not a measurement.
{"formula": "CaAl4O7", "space_group": "C2/c", "property": "relaxed structure and ground state", "method": {"name": "r²SCANh", "program": "dft", "in_general": "The crystal is relaxed with density functional theory in a plane-wave PAW code, using r²SCANh, a hybrid of r²SCAN with a tenth of exact exchange, with spin. DFT starts from a learned potential's guess (PET-MAD or PET-OMat) where that lies near the starting structure, and from the starting structure too where the guess goes far. A few collinear magnetic orders are tried wherever a moment survives, and the relaxation keeps the starting symmetry unless such an order lowers it. All this is at 0 K, for perfectly ordered crystals, without zero-point energy, spin–orbit coupling, a Hubbard U or long-range dispersion forces. Here r²SCAN relaxes each crystal first and searches its magnetic orders. r²SCANh then relaxes it again on a coarser k-mesh, and its energy is corrected to the usual mesh by the change that r²SCAN shows between the two. That leaves an error of about 2 meV per atom in an insulator, and up to 20 in a metal. Where both functionals give a crystal no moments and a gap of over 0.15 eV, and r²SCAN shows that the coarser mesh displaces its structure, that is corrected in the same way."}, "values": {"volume_Å3_per_atom": 12.34, "density_g_per_cm3": 2.91, "formation_energy_eV_per_atom": -3.343, "band_gap_eV": 5.67, "least_direct_gap_eV": 5.67, "magnetic_order": "none"}, "structure": {"cell": {"a": 12.833, "b": 8.858, "c": 5.439, "beta": 106.57}, "sites": [["Ca", "4e", 0, 0.1932, 0.25], ["Al", "8f", 0.1203, 0.4407, 0.7441], ["Al", "8f", 0.1633, 0.0862, 0.8036], ["O", "4e", 0, 0.4681, 0.25], ["O", "8f", 0.1153, 0.0528, 0.0682], ["O", "8f", 0.1186, 0.255, 0.6493], ["O", "8f", 0.1928, 0.4437, 0.0808]], "relaxed_in": "r²SCANh", "starting_structure": "a measured one from the Crystallography Open Database", "before_relaxation": {"space_group": "C2/c", "cell": {"a": 12.886, "b": 8.883, "c": 5.442, "beta": 106.9}, "sites": [["Ca", "4e", 0, 0.1894, 0.25], ["Al", "8f", 0.1212, 0.4414, 0.7419], ["Al", "8f", 0.163, 0.0854, 0.8076], ["O", "4e", 0, 0.4714, 0.25], ["O", "8f", 0.1155, 0.0514, 0.0653], ["O", "8f", 0.1183, 0.2535, 0.6483], ["O", "8f", 0.1952, 0.443, 0.0829]]}}, "measured": ["Measured at 295 K: a = 12.886 Å, b = 8.883 Å, c = 5.442 Å and β = 106.90° (Personal communication to COD, 2012; COD 3500014). The relaxed volume is 0.6% smaller. In the measured cell, the relaxed fractional coordinates put every atom within 0.04 Å of its measured place."], "notes_on_the_results": {"notes": ["Relaxed CaAl₄O₇: space group C2/c, 24 atoms in the primitive cell, 12.34 Å³ per atom, 2.91 g/cm³", "Neighbours: Ca has 7 O (5 at 2.33 to 2.44 and 2 at 2.91 Å). Al1 and Al2 have 4 O at 1.72 to 1.80 Å [AlO₄ tetrahedron, angles 100 to 121°]. O1 and O3 have 2 Al at 1.72 to 1.75 Å (125 to 135° apart) and 1 Ca at 2.33 to 2.44 Å. O2 has 2 Al at 1.74 and 1.76 Å (126° apart) and 2 Ca at 2.36 and 2.91 Å. O4 has 3 Al (1 at 1.78, 1 at 1.79 and 1 at 1.80 Å). The shortest Al–Al distance is 2.92 Å and Ca–Al 3.20 Å.", "Formation energy: −3.343 eV per atom, from fcc Ca (space group Fm-3m), fcc Al (space group Fm-3m) and O₂ molecules.", "Magnetism: no moments.", "r²SCAN had relaxed the crystal to 12.42 Å³ per atom.", "Band gap (r²SCANh): 5.67 eV, direct, at Γ. On this structure r²SCAN's gap is 4.81 eV, and direct."]}, "run_times": {"this_calculation": ["r²SCAN single point, 2 runs (24 atoms): 4 s (12 k-points) and 15 s (36 k-points, spin-polarised) on 4 vCPUs (AMD EPYC).", "r²SCAN single point, 2 runs (24 atoms, 135 k-points): 6 to 9 s each on 16 vCPUs (AMD EPYC).", "r²SCAN relaxation (24 atoms, 36 k-points, 6 steps): 7 s on 16 vCPUs (AMD EPYC).", "r²SCANh relaxation (24 atoms, 12 k-points, 5 steps): 23 s on 16 vCPUs (AMD EPYC).", "r²SCAN single point with band energies (24 atoms, 36 k-points, bands at 78 k-points): 7 s on 16 vCPUs (AMD EPYC).", "r²SCAN single point with band energies (24 atoms, 36 k-points, bands at 5 k-points): 7 s on 4 vCPUs (AMD EPYC).", "r²SCANh single point (24 atoms, 30 k-points): 10 s on 16 vCPUs (AMD EPYC).", "Together these used 18 vCPU-minutes."]}}